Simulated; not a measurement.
{"formula": "LaCoB", "space_group": "P4/nmm", "property": "optical response and colour of a metal", "method": {"name": "r²SCAN+rVV10", "program": "dft", "known_error": "In our tests on 21 metals, its reflectance near 633 nm missed the measured one by 4 percentage points in the median, but by 19 to 28 in copper, TiN and AuAl₂, and in an earlier test by 38 in VN."}, "notes": ["The spectrum is that of independent particles, without local fields or spin–orbit coupling. The free electrons' damping isn't calculated, but taken as 0.1 eV. The transitions between bands are smeared by 0.1 eV, and their lifetimes, which would smooth peaks and dips, are left out.", "A reflectance is a flat surface's at normal incidence, and the colour is that of its mirror reflection in daylight. They and ε are means over polarisations. The film is free-standing and has that mean ε, and the sunlight is AM1.5G. The sphere is far smaller than the wavelength, and a value for a range is a mean over photon energy. The dip is the lowest clear local minimum from 390 to 750 nm, and its place is only rough.", "These are the figures of the magnetic order that is given, and can change much with that order. The plasma energy and colour can be far off if the moments are false. Local fields would change ε most for light polarised perpendicular to its layers. r²SCAN+rVV10 misplaces the f levels of La, so the transitions from or to them are unreliable.", "The lowest plasmon is taken as the first energy at which ε₁ rises through zero with an ε₂ under 2, or under 5 if that zero is sharp. The strongest peak of energy loss can lie far higher. Over 8 eV ε₁ often grazes zero, so the plasmon can be many eV wide, and another zero could have counted. Its energy hasn't been tested against measurement."], "caution": "The crystal's structure or ground state is in some doubt; see the notes after the results.", "values": {"unscreened_plasma_energy_of_free_electrons_eV": 3.25, "least_unscreened_plasma_energy_over_polarisations_eV": 2.45, "polarisation_of_plasmon_and_onset": "across c", "lowest_plasmon_eV": 11.35, "interband_onset_eV": null, "reflectance_percent": {"450 nm": 42, "550 nm": 51, "633 nm": 47, "650 nm": 47}, "permittivity_at_633_nm": {"ε1": 4.1, "ε2": 15}, "dip_in_reflectance": {"wavelength_nm": 420, "reflectance_percent": 37}, "interband_ε2": {"0.5 eV": 32, "0.75 eV": 39, "1 eV": 27, "1.25 eV": 24, "1.5 eV": 19, "2 eV": 15, "3 eV": 9.7, "5 eV": 5.4}, "colour_CIELAB": {"L*": 76, "a*": -6, "b*": 8, "C*": 10}, "sunlight_absorbed_by_an_opaque_piece_percent": 48, "daylight_through_a_10_nm_film_percent": 27, "width_of_hyperbolic_range_eV": 0.0, "absorption_of_a_small_sphere_in_water_um2_per_um3": {"400 to 700 nm": 19, "700 to 1350 nm": 6.7}, "mean_interband_ε2_from_800_to_2500_nm": 29}, "structure": {"origin_choice": 2, "cell": {"a": 3.573, "c": 8.345}, "sites": [["La", "2c", 0.25, 0.25, 0.2887], ["Co", "2a", 0.75, 0.25, 0], ["B", "2c", 0.25, 0.25, 0.8926]], "relaxed_in": "r²SCAN+rVV10", "starting_structure": "a calculated one, made by putting other elements into a structure from the Materials Project or the Crystallography Open Database and relaxing it with the learned potential PET-OMat"}, "ground_state": {"method": "r²SCAN+rVV10", "program": "dft", "energy_above_hull_meV_per_atom": 0, "magnetic_order": "ferromagnetic", "kind_of_order_is_decided_in_this_method": false}, "notes_on_the_results": {"notes": ["The free electrons' plasma energy is 3.25 eV (3.6 across c and 2.5 along c). The plasmon is given for light polarised across c, where the crystal conducts best. That polarisation's ε₁ first rises through zero at 1.05 eV, but with an ε₂ of 23 that is too damped to count as a plasmon. The lowest zero that is sharp, or has little loss, is the plasmon at 11.35 eV.", "Up to 8 eV, the mean ε₂ of the transitions between bands has a local peak of 41 at 0.7 eV. For light polarised across c, the ε₂ of the transitions between bands is already over 1 at 0.3 eV, the lowest energy that is looked at, so no onset is given. A clear window, in which it stays under 1 just above the plasmon, is looked for only where the plasmon lies under 5 eV.", "At 633 nm, by axis, ε is 7.9 + 15i across c and −3.6 + 14i along c. Depending on the polarisation, it reflects 44% across c and 53% along c, a contrast of 9 points.", "Between 0.5 and 5 eV, a small sphere of it in water absorbs with its most prominent peak at 2.80 eV, where its cross-section for each volume is 29 μm² per μm³ and ε is 0.03 + 5.6i. By 5 eV that cross-section has risen further, to 94. The sphere's plasmon needs ε₁ near −3.5 and a small ε₂.", "From 3.45 eV to 5.33 eV, ε₁ is negative for one polarisation and positive for another, and that is the widest of several such stretches. But to count as hyperbolic it has to be larger in size than ε₂ in both, and no such range is 0.05 eV wide. Within that stretch it comes nearest at 4.44 eV, where ε is −3.7 + 9.7i across c and 1.8 + 7.9i along c.", "The remaining notes are on the crystal's structure and ground state.", "DFT often gives a metal weak moments that the real one lacks, so this one's may not be real."]}, "run_times": {"this_property": ["r²SCAN+rVV10 single point with independent-particle optics (6 atoms, 784 k-points, 196-point k-mesh for the optics, 98 bands, k·p interpolation between the k-points, spin-polarised): 75 s on 4 vCPUs (AMD EPYC)."]}}